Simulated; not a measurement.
{"formula": "K4OsO6", "space_group": "R-3c", "property": "core-level shift in X-ray photoemission", "of": {"line": "Os 4f", "reference": "osmium, in space group 194"}, "method": {"name": "r²SCAN without spin–orbit coupling, with a core electron taken out of one atom in a supercell of 44 atoms, and the valence electrons relaxed (ΔSCF). Our own script subtracts the reference crystal's result", "program": "VASP 6.6.1, with our DFT code and pydefect 0.10.1 for a charged supercell's images", "known_error": "In our tests on 16 lines of oxides with a gap, 11 shifts were 0.4 to 1.5 eV above the measured ones, by 1.1 on average, and the others, which were Ti's and those of the narrow-gap Bi₂O₂Se, were up to 0.8 below them."}, "notes": ["The hole leaves the supercell charged. The screening part includes a correction of +0.71 eV for its periodic images, with the electrons' permittivity of 3.2 to 3.3 that our DFT code gives in r²SCAN.", "Counted from the valence band's top, as the known error's measurements of such crystals are too, a shift tells as much of that top as of the atom's charge. Counted from the Fermi level, as most spectra are, the line would lie higher by up to that top's real distance from the conduction band. The top is r²SCAN's, whose error differs between kinds of state, so a small shift between two crystals with unlike tops may be the functional's.", "A positive shift is a higher binding energy than the reference's. The initial-state part is from the level's depth in the ground state, and the screening part is positive where the hole is screened less well than in the reference. Satellites, vibrations and surfaces are left out.", "The level's depth is from the crystal's own cell, and the screening part from two runs of the supercell with the same settings, with the hole and without. There the hole's atom is a species of its own, and the others may have softer PAW files.", "The reference was calculated at its measured structure.", "The remaining notes are on the crystal's structure and ground state.", "The gap in r²SCAN is typically 20 to 30% too narrow, by our tests.", "With spin–orbit coupling a gap in r²SCAN is usually too narrow, so it needn't be nearer the real one than the gap without."], "structure": {"cell": {"a": 10.046, "c": 12.797}, "sites": [["K", "6a", 0, 0, 0.25], ["K", "18e", 0.3563, 0, 0.25], ["Os", "6b", 0, 0, 0], ["O", "36f", 0.0178, 0.1589, 0.4159]], "relaxed_in": "r²SCAN", "starting_structure": "a calculated one from the Alexandria database"}, "values": {"binding_energy_from_the_valence_band_top_eV": 54.07, "binding_energy_shift_eV": 3.37, "initial_state_part_eV": 1.87, "screening_part_eV": 1.5, "counted_from": "the valence band's top", "reference_counted_from": "the Fermi level"}, "ground_state": {"method": "r²SCAN", "program": "our DFT code", "energy_above_hull_meV_per_atom": 0, "magnetic_order": "none"}, "run_times": {"this_property": ["Our DFT code, r²SCAN DFPT permittivity and Born charges with their ground state (22 atoms, 54 k-points, further k-points of its own for the field's response): 48 s on 4 vCPUs (Intel Xeon 6975P-C).", "pydefect, image-charge correction: 2 s on 4 vCPUs (AMD EPYC).", "Its runs, timed or not, include those on its reference."]}}